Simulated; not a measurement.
{"formula": "MoTe2", "space_group": "P-6m2", "property": "Bader charges", "method": {"name": "r²SCAN+rVV10, with Bader's analysis of the density", "program": "our DFT code", "known_error": "In our tests on over 100 crystals, our DFT code's and VASP's mean charges of an element differed by 0.01 e in the median, and by about 0.3 e at most, in perchlorates, where our DFT code's match a calculation with all the electrons."}, "notes": ["A Bader charge is not an oxidation state: in a salt it's usually smaller, and in an alloy it also counts how the atoms share the space.", "Our own script averages the atoms' charges, and gives any maximum of the density on a bond between two like atoms of a non-metal or metalloid to those atoms.", "The values leave out spin–orbit coupling.", "The remaining notes are on the crystal's structure and ground state.", "Without spin–orbit coupling, a narrow gap in r²SCAN+rVV10 of a compound of Sb, Te, Hg or Tl can be too wide as well as too narrow."], "values": {"mean_charges_e": {"Mo": 0.68, "Te": -0.34}, "mean_basin_volumes_Å3": {"Mo": 16.1, "Te": 31.0}}, "structure": {"cell": {"a": 3.547, "c": 28.715}, "sites": [["Mo", "1a", 0, 0, 0], ["Mo", "1d", "1/3", "2/3", 0.5], ["Mo", "2g", 0, 0, 0.2523], ["Te", "2g", 0, 0, 0.4376], ["Te", "2h", "1/3", "2/3", 0.0624], ["Te", "2i", "2/3", "1/3", 0.1899], ["Te", "2i", "2/3", "1/3", 0.3147]], "relaxed_in": "r²SCAN+rVV10", "starting_structure": "a calculated one from the Open Quantum Materials Database"}, "ground_state": {"method": "r²SCAN+rVV10", "program": "our DFT code", "energy_above_hull_meV_per_atom": 8, "magnetic_order": "none"}, "notes_on_the_results": {"notes": ["The remaining notes are on the crystal's structure and ground state.", "The crystal lies 8 meV per atom above another structure of this formula, a measured one (COD 9009147) in space group P6_3/mmc."]}, "run_times": {"this_property": ["Our DFT code, r²SCAN+rVV10 single point with Bader charges (12 atoms, 242 k-points): 49 s on 4 vCPUs (Intel Xeon)."]}}